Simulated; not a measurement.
{"formula": "W2O2(PO4)(P2O7)", "space_group": "P-1", "property": "band gap and magnetic moments under pressure", "method": {"name": "r²SCAN+U (U = 3 eV on W), from cells of slightly less and more volume with the shape and atoms relaxed, at 0 K", "program": "dft", "known_error": "In our tests of r²SCAN on nine mostly stiff crystals without moments, the gap's dE/d ln V was on average 1.0 eV from the measured one and its dE/dP 7 meV per GPa, though a soft crystal's error per GPa can be many times that, and those tests say nothing of a magnet's slopes."}, "notes": ["The slopes leave out spin–orbit coupling, which can change them.", "The remaining notes are on the crystal's structure and ground state.", "The gap in r²SCAN+U may be too narrow, but a U on Mo or W can also open a gap in a crystal that is really a metal.", "The magnetic orders were compared without spin–orbit coupling, which is strong on W, and can change which is lowest.", "r²SCAN+U can choose the wrong magnetic order, or give one to a crystal that really has none.", "A U can give moments to a compound with one d electron that really has none, as it does the metal SrVO₃, and VO₂, whose ions really pair."], "caution": "The crystal's structure or ground state is in some doubt; see the notes after the results.", "structure": {"cell": {"a": 6.348, "b": 7.489, "c": 11.429, "alpha": 77.28, "beta": 86.43, "gamma": 78.12}, "sites": [["W", "2i", 0.1949, 0.2021, 0.1005], ["W", "2i", 0.2477, 0.1957, 0.5973], ["P", "2i", 0.1161, 0.4576, 0.3212], ["P", "2i", 0.2577, 0.7861, 0.3327], ["P", "2i", 0.2719, 0.9473, 0.8857], ["O", "2i", 0.0723, 0.7913, 0.4232], ["O", "2i", 0.1059, 0.8214, 0.8909], ["O", "2i", 0.1115, 0.4615, 0.6497], ["O", "2i", 0.1335, 0.3512, 0.2184], ["O", "2i", 0.179, 0.3752, 0.9769], ["O", "2i", 0.2337, 0.1154, 0.7842], ["O", "2i", 0.2476, 0.334, 0.425], ["O", "2i", 0.2398, 0.6232, 0.2641], ["O", "2i", 0.2407, 0.9648, 0.2399], ["O", "2i", 0.2553, 0.0066, 0.0074], ["O", "2i", 0.3265, 0.9718, 0.5847], ["O", "2i", 0.4716, 0.7254, 0.3944], ["O", "2i", 0.4953, 0.8209, 0.8809]], "relaxed_in": "r²SCAN+U (U = 3 eV on W)", "starting_structure": "a calculated one from the Materials Project"}, "values": {"gap_slope_with_pressure_meV_per_GPa": null, "gap_slope_with_log_volume_eV": null, "least_direct_gap_slope_with_log_volume_eV": null, "log_moment_slope_with_log_volume": null, "hydrostatic_bulk_modulus_GPa": null}, "ground_state": {"method": "r²SCAN+U", "program": "dft", "energy_above_hull_meV_per_atom": 6, "band_gap_eV": 1.22, "band_gap_with_spin_orbit_eV": 1.18, "magnetic_order": "ferromagnetic", "kind_of_order_is_decided_in_this_method": false}, "notes_on_the_results": {"notes": ["Under pressure the structure rearranges, with atoms moving by up to 0.14 Å, so the numbers that follow may be far off, and don't count as results. With 2% less and more volume (steps of 0.02 in ln V), and the shape and atoms relaxed, in the same magnetic order, the pressure changes by +0.55 and −0.36 GPa, which is a bulk modulus of 22.6 GPa. Each 1% of volume changes a by 0.05%, b by 0.24% and c by 0.60%, and the angles too. The r²SCAN+U gap changes by +18 meV when squeezed and by −21 meV when stretched, so dE/d ln V is −0.98 eV and dE/dP is 43.3 meV per GPa. The least direct gap changes by +20 meV when squeezed and by −22 meV when stretched, so its dE/d ln V is −1.03 eV and its dE/dP is 45.5 meV per GPa. The integral of the spin density's size, which is 0.07 μB per atom, changes by −0.11% when squeezed and by +0.08% when stretched, so d ln m/d ln V is 0.05. The net moment doesn't change.", "The remaining notes are on the crystal's structure and ground state.", "The magnetic order is undecided, since the lowest states are too close to rank with confidence."]}, "run_times": {"this_property": ["r²SCAN+U relaxation in a fixed cell, 11 runs (36 atoms, 90 k-points, spin-polarised): from 2.9 min (5 steps) to 7.0 min (9 steps) on 16 vCPUs (Intel Xeon), summing to 60 min.", "r²SCAN+U single point with band energies, 3 runs (36 atoms, 90 k-points, spin-polarised): from 84 s (bands at 42 k-points) to 2.5 min (bands at 46 k-points) on 16 vCPUs (Intel Xeon), summing to 5.7 min.", "Together these used 18 vCPU-hours."]}}